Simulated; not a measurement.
{"formula": "NaGdPo2", "space_group": "R-3m", "property": "electric field gradients and quadrupole couplings", "method": {"name": "r²SCAN+rVV10", "program": "dft", "known_error": "In our tests on 74 crystals, none a known magnet or with a U, 83 quadrupole couplings lay typically 10% from the measured ones, but small ones can be far off, and in four salts with nearly degenerate d orbitals Fe's Mössbauer splittings were mostly 1.6 to 3 times too large."}, "notes": ["The gradients are for atoms at rest. Vzz is the tensor's principal value of largest size. A coupling is the size of eQVzz/h, for the isotope's tabulated quadrupole moment Q (Stone, IAEA, INDC(NDS)-0833, 2021).", "Spin–orbit coupling is left out, which can move the gradients at and beside Gd and Po. In our tests it moved some heavy elements' by next to nothing, and Bi's in Bi₂Se₃ by over half.", "The gradient at Gd is less sure than the known error says: in our tests on three metals, Gd's was 0.4 to 1.6 times the measured one.", "We haven't compared a gradient at Po with measurement, so the known error doesn't cover it.", "The gradients are those of the magnetic state, whose order, uneven filling of the orbitals or slight distortion can give a site a gradient or an asymmetry that the structure's symmetry forbids. Where it makes a site's atoms differ, the largest is given. An NQR line leaves out the hyperfine field of that order, which would split it.", "The remaining notes are on the crystal's structure and ground state.", "Nearly all the compounds of Po from which the hull is built are copies of like elements' compounds, so a missing competing phase is likelier than usual.", "Without spin–orbit coupling, the gap in r²SCAN+rVV10 of a compound of Pb, Bi or Po can be far wider than the real one, as it is in PbTe and Bi₂Te₃.", "With spin–orbit coupling a gap in r²SCAN+rVV10 is usually too narrow, so it needn't be nearer the real one than the gap without.", "r²SCAN+rVV10 can choose the wrong magnetic order, or give one to a crystal that really has none."], "structure": {"cell": {"a": 4.53, "c": 22.839}, "sites": [["Na", "3a", 0, 0, 0], ["Gd", "3b", 0, 0, 0.5], ["Po", "6c", 0, 0, 0.2467]], "relaxed_in": "r²SCAN+rVV10", "starting_structure": "a guess, made by putting other elements into another crystal's structure, with its cell estimated from like compounds, by learned potentials and a fit to DFT's volumes"}, "values": {"sites": {"Na": {"Vzz_1e21_V_per_m2": -0.044, "asymmetry": 0.02, "Vzz_axis": "along c", "isotope": "23Na", "quadrupole_coupling_size_MHz": 0.111, "highest_NQR_line_MHz": 0.055}, "Gd": {"Vzz_1e21_V_per_m2": -0.38, "asymmetry": 0.17, "isotope": "155Gd", "quadrupole_coupling_size_MHz": 11.7, "highest_NQR_line_MHz": 5.86}, "Po": {"Vzz_1e21_V_per_m2": 0.74, "asymmetry": 0.03}}}, "ground_state": {"method": "r²SCAN+rVV10", "program": "dft", "energy_above_hull_meV_per_atom": 0, "magnetic_order": "antiferromagnetic"}, "run_times": {"this_property": ["r²SCAN+rVV10 single point with electric field gradients (8 atoms, 128 k-points, spin-polarised): 30 s on 16 vCPUs (Intel Xeon)."]}}